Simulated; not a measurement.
{"formula": "MnTa3Te8", "space_group": "R3m", "property": "relaxed structure and formation energy", "method": {"name": "r²SCAN+rVV10", "program": "dft", "known_error": "On layered crystals in our tests, it missed measured formation enthalpies by 0.08 eV per atom and volumes by 1.9% on average. Its competing phases and elements may have used any of our builds. Put on one zero, their energies agreed within 0.13 meV per atom in nine of ten, but about one magnetic run in fifty ended in another state."}, "notes": ["A learned potential took the relaxation's first steps, and DFT finished it. No distortion of lower symmetry was looked for, except any that an order of spins or orbitals brings, so the crystal may be unstable against one.", "The values with spin–orbit coupling rest on a further run, with no atom moved and the spins started along c. All the others leave it out.", "The hull is built from a list of measured and predicted phases of these elements, in the same method. Most of those were relaxed by a learned potential and then loosely by DFT, which in a few left the potential's cell as it was.", "In our tests the cohesive energies of 22 transition metals missed by 0.4 eV per atom on average, and a compound carries its elements' errors in proportion.", "The states at the Fermi level are averaged over about 0.1 eV.", "A label such as Ta1 counts that element's sites, in the structure's order.", "The formation energy is relative to antiferromagnetic δ-Mn (lower in r²SCAN+rVV10 than its usual form), bcc Ta and trigonal Te.", "Our list of phases has no other structure of this formula, so none was compared.", "r²SCAN+rVV10 can give a metal moments that are too large, or that the real one lacks, and can choose the wrong order."], "caution": "Some of these results are doubtful; see the notes after them.", "structure": {"cell": {"a": 3.712, "c": 82.105}, "sites": [["Mn", "3a", 0, 0, 0], ["Ta", "3a", 0, 0, 0.2521], ["Ta", "3a", 0, 0, 0.5004], ["Ta", "3a", 0, 0, 0.7487], ["Te", "3a", 0, 0, 0.145], ["Te", "3a", 0, 0, 0.189], ["Te", "3a", 0, 0, 0.3933], ["Te", "3a", 0, 0, 0.4373], ["Te", "3a", 0, 0, 0.6471], ["Te", "3a", 0, 0, 0.6862], ["Te", "3a", 0, 0, 0.8967], ["Te", "3a", 0, 0, 0.9407]], "relaxed_in": "r²SCAN+rVV10", "before_relaxation": {"source": "a calculated one, made by putting other elements into a structure from the Materials Project or the Crystallography Open Database and relaxing it with the learned potential PET-OMat", "space_group": "R3m", "cell": {"a": 3.706, "c": 84.517}, "sites": [["Mn", "3a", 0, 0, 0], ["Ta", "3a", 0, 0, 0.2486], ["Ta", "3a", 0, 0, 0.4987], ["Ta", "3a", 0, 0, 0.7486], ["Te", "3a", 0, 0, 0.1437], ["Te", "3a", 0, 0, 0.1869], ["Te", "3a", 0, 0, 0.3937], ["Te", "3a", 0, 0, 0.4369], ["Te", "3a", 0, 0, 0.6471], ["Te", "3a", 0, 0, 0.6862], ["Te", "3a", 0, 0, 0.8936], ["Te", "3a", 0, 0, 0.9369]]}}, "values": {"formation_energy_eV_per_atom": -0.381, "energy_above_hull_meV_per_atom": 43, "cohesive_energy_eV_per_atom": 4.42, "band_gap_eV": 0.0, "states_at_fermi_level_per_eV_per_atom": 0.41, "unenhanced_sommerfeld_coefficient_mJ_per_K2_per_mol_of_atoms": 0.96, "density_g_per_cm3": 8.23, "volume_Å3_per_atom": 27.22, "magnetic_order": "ferrimagnetic", "kind_of_order_is_decided_in_this_method": true, "net_moment_μB_per_formula_unit": 2.09, "formation_energy_with_spin_orbit_eV_per_atom": -0.379, "band_gap_with_spin_orbit_eV": 0.0, "states_at_fermi_level_with_spin_orbit_per_eV_per_atom": 0.53, "dimensions_of_bonding": 2, "is_polar": true, "nearest_neighbours_Å": {"Mn–Te": 2.68, "Ta–Te": 2.8}, "neighbours": {"Mn": "6 Te at 2.68 Å [MnTe₆ trigonal prism]", "Ta1, Ta2 and Ta3": "6 Te at 2.80 to 2.81 Å [TaTe₆ trigonal prism]", "Te1, Te2, Te3, Te4, Te7 and Te8": "3 Ta at 2.80 to 2.81 Å", "Te5 and Te6": "3 Mn at 2.68 Å"}, "shortest_distances_of_other_pairs_Å": {"Mn–Mn": 3.71, "Ta–Ta": 3.71}, "lowest_mixture_of_other_formulas": [{"formula": "TaTe2", "space_group": "C2/m", "share_of_atoms": 0.625, "formation_energy_eV_per_atom": -0.428, "structure_is_from": "the Materials Project"}, {"formula": "TaTe4", "space_group": "P4/ncc", "share_of_atoms": 0.208, "formation_energy_eV_per_atom": -0.297, "structure_is_from": "the Materials Project"}, {"formula": "MnTe", "space_group": "P4/nmm", "share_of_atoms": 0.167, "formation_energy_eV_per_atom": -0.568, "structure_is_from": "our own calculations"}], "energy_above_that_mixture_meV_per_atom": 43}, "notes_on_the_results": {"notes": ["Through its 6 Te, Mn shares edges with 6 Mn. Through its 6 Te, each Ta shares edges with 6 Ta.", "The strongest bonds, judged by their lengths, form layers, and the shortest contact between those is Te–Te at 3.90 Å.", "The MnTe in the mixture lies 12 meV per atom below its usual form, which is in space group P6_3/mmc (COD 1537607).", "In its magnetic order, a distortion shifts atoms by up to 0.03 Å, which is averaged out in the structure that is given."]}, "run_times": {"relaxation_and_ground_state": ["r²SCAN+rVV10 single point, 5 runs (12 atoms, spin-polarised): from 19 s (49 k-points, light settings) to 27 s (100 k-points, light settings) on 4 vCPUs (AMD EPYC), summing to 1.9 min.", "r²SCAN+rVV10 single point, 15 runs (spin-polarised, light settings): from 10 s (12 atoms, 49 k-points) to 4.0 min (48 atoms, 100 k-points) on 16 vCPUs (AMD EPYC), summing to 21 min.", "r²SCAN+rVV10 relaxation, 8 runs (spin-polarised): from 32 s (12 atoms, 361 k-points, 4 steps) to 6.5 min (48 atoms, 30 k-points, 7 steps) on 16 vCPUs (AMD EPYC), summing to 22 min.", "r²SCAN+rVV10 single point with band energies (48 atoms, 100 k-points, bands at 72 k-points, spin-polarised): 9.3 min on 16 vCPUs (AMD EPYC).", "r²SCAN+rVV10 single point with density of states (48 atoms, 18 k-points, 144-point k-mesh for the density of states, spin-polarised): 2.8 min on 16 vCPUs (AMD EPYC).", "r²SCAN+rVV10+SOC single point with density of states (48 atoms, 18 k-points, 144-point k-mesh for the density of states): 13 min on 16 vCPUs (AMD EPYC).", "Together these used 18 vCPU-hours."]}}